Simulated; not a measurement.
{"formula": "C16H14CdN6", "space_group": "P2_1/c", "property": "effective masses", "method": {"name": "r²SCAN+rVV10 without spin–orbit coupling or phonons, as the bare bands' conductivity masses, averaged over each edge's carriers at 300 K", "program": "The DFT code and BoltzTraP2 26.3.1"}, "notes": ["A carrier's mass is the harmonic mean over directions.", "The distance to the next band is the least at one k-point, among the states within 0.1 eV of the edge.", "Values are capped at 50 mₑ. A heavier mass is only rough, and the interpolation's noise can make it far too light.", "Coordinates of k are in the reciprocal axes of the conventional cell.", "The remaining notes are on the crystal's structure and ground state.", "The gap in r²SCAN+rVV10 is typically 20 to 30% too narrow, by our tests."], "caution": "Some of these results are doubtful; see the notes after them.", "structure": {"cell": {"a": 9.044, "b": 7.949, "c": 10.109, "beta": 91.12}, "sites": [["Cd", "2a", 0, 0, 0], ["C", "4e", 0.0493, 0.1902, 0.7107], ["C", "4e", 0.2104, 0.6651, 0.0881], ["C", "4e", 0.2212, 0.2389, 0.3491], ["C", "4e", 0.2221, 0.1284, 0.2441], ["C", "4e", 0.3204, 0.5439, 0.0864], ["C", "4e", 0.3284, 0.6747, 0.435], ["C", "4e", 0.4409, 0.564, 0.0034], ["C", "4e", 0.4429, 0.7104, 0.9263], ["N", "4e", 0.111, 0.1455, 0.8274], ["N", "4e", 0.1119, 0.1743, 0.1561], ["N", "4e", 0.2129, 0.6956, 0.5141], ["H", "4e", 0.0426, 0.623, 0.8343], ["H", "4e", 0.1158, 0.6494, 0.1512], ["H", "4e", 0.2887, 0.2426, 0.4381], ["H", "4e", 0.2911, 0.0199, 0.227], ["H", "4e", 0.3084, 0.0656, 0.6488], ["H", "4e", 0.3274, 0.561, 0.3756], ["H", "4e", 0.4682, 0.2369, 0.641]], "relaxed_in": "r²SCAN+rVV10", "starting_structure": "a measured one from the Crystallography Open Database"}, "values": {"electron_mass_mₑ": 7.3, "electron_masses_by_direction_mₑ": {"along c": 3.6, "along b": 8.0, "along a": "over 50"}, "electron_density_of_states_mass_mₑ": 9.5, "effective_density_of_conduction_states_at_300_K_per_cm3": 7.3e+20, "conduction_bottom_at": "near k = (0.47, 0.2, 0)", "distance_to_the_next_conduction_band_eV": 0.0, "hole_mass_mₑ": 11, "hole_masses_by_direction_mₑ": {"at 3° from the normal to the ab plane": 5.1, "along b": 27, "at 3° from a": 30}, "hole_density_of_states_mass_mₑ": 12, "effective_density_of_valence_states_at_300_K_per_cm3": 1e+21, "valence_top_at": "near k = (0.47, 0.2, 0)", "distance_to_the_next_valence_band_eV": 0.0}, "ground_state": {"method": "r²SCAN+rVV10", "program": "dft", "energy_above_hull_meV_per_atom": 181, "magnetic_order": "none"}, "notes_on_the_results": {"notes": ["Electrons, whose edge lies at a point near k = (0.47, 0.2, 0): 3.64 mₑ along c, 8.02 along b and 80 along a, with a harmonic mean of 7.29. Their density-of-states mass, with all bands and valleys, is 9.45 mₑ. At the edge's own wavevector, the next band lies 0.22 eV higher. Among the states within 0.1 eV of the edge, that vertical distance falls to zero."], "on_the_method": {"known_error": "We have no test on bands as narrow as its electrons' and holes', whose masses depend strongly on the functional, and whose real carriers often hop as small polarons."}}, "run_times": {"this_property": ["r²SCAN+rVV10 single point with band energies, 7 runs (74 atoms, 18 k-points): from 10 s (bands at 2 k-points) to 87 s (bands at 320 k-points) on 16 vCPUs (AMD EPYC), summing to 5.5 min.", "BoltzTraP2, band interpolation and Boltzmann transport (74 atoms, 7 bands, 480 irreducible k-points): 10 s on 4 vCPUs (AMD EPYC).", "Together these used 89 vCPU-minutes."]}}